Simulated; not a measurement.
{"formula": "Co2GaGe", "space_group": "P4/mmm", "property": "relaxed structure and formation energy", "method": {"name": "r²SCAN", "program": "dft", "known_error": "On magnetic metals in our tests, it missed measured formation enthalpies by 0.08 eV per atom and volumes by 2% on average. Its competing phases and elements may have used any of our builds. Put on one zero, their energies agreed within 0.13 meV per atom in nine of ten, but about one magnetic run in fifty ended in another state."}, "notes": ["The hull is built from a list of measured and predicted phases of these elements, in the same method. Most of those were relaxed by a learned potential and then loosely by DFT, which in a few left the potential's cell as it was.", "In our tests the cohesive energies of 22 transition metals missed by 0.4 eV per atom on average, and a compound carries its elements' errors in proportion.", "The states at the Fermi level are averaged over about 0.1 eV.", "The formation energy is relative to ferromagnetic fcc Co (lower in r²SCAN than its usual form), α-Ga and diamond Ge.", "Our list of phases has no other structure of this formula, so none was compared.", "r²SCAN puts the magnetic metals Cr, Fe and Co too low in energy beside many of their compounds, so one that has been made can seem unstable, most of all where that element is among its competing phases. In our tests, the formation energies of CoSb, Co₂P, Zr₂Co, HfCo₂, FeGe, FeSi and Cr₃Si lay about 0.1 to 0.2 eV per atom above measured ones, but those of Pt's alloys with Cr or Fe (CrPt₃, FePt, FePt₃ and Fe₃Pt) lay about as far below.", "r²SCAN can give a metal moments that are too large, or that the real one lacks, and can choose the wrong order."], "values": {"formation_energy_eV_per_atom": -0.056, "energy_above_hull_meV_per_atom": 90, "cohesive_energy_eV_per_atom": 4.1, "band_gap_eV": 0.0, "states_at_fermi_level_per_eV_per_atom": 0.3, "unenhanced_sommerfeld_coefficient_mJ_per_K2_per_mol_of_atoms": 0.71, "density_g_per_cm3": 9.14, "volume_Å3_per_atom": 11.82, "magnetic_order": "ferromagnetic", "kind_of_order_is_decided_in_this_method": true, "net_moment_μB_per_formula_unit": 1.44, "dimensions_of_bonding": 3, "is_polar": false, "nearest_neighbours_Å": {"Co–Ge": 2.46, "Co–Ga": 2.52}, "neighbours": {"Co": "4 Ge at 2.46 Å, 4 Ga at 2.52 Å and 5 Co (1 at 2.77 and 4 at 2.87 Å)", "Ga": "8 Co at 2.52 Å, 4 Ga at 2.87 Å and 2 Ge at 2.87 Å", "Ge": "8 Co at 2.46 Å, 4 Ge at 2.87 Å and 2 Ga at 2.87 Å"}, "lowest_mixture_of_other_formulas": [{"formula": "CoGa", "space_group": "Pm-3m", "share_of_atoms": 0.5, "formation_energy_eV_per_atom": -0.189, "structure_is_from": "the Materials Project"}, {"formula": "CoGe", "space_group": "Pnma", "share_of_atoms": 0.5, "formation_energy_eV_per_atom": -0.104, "structure_is_by_analogy": true}], "energy_above_that_mixture_meV_per_atom": 90}, "structure": {"cell": {"a": 2.869, "c": 5.744}, "sites": [["Co", "2g", 0, 0, 0.259], ["Ga", "1c", 0.5, 0.5, 0], ["Ge", "1d", 0.5, 0.5, 0.5]], "relaxed_in": "r²SCAN", "before_relaxation": {"source": "a calculated one from the Alexandria database", "space_group": "P4/mmm", "cell": {"a": 2.788, "c": 6.265}, "sites": [["Co", "2g", 0, 0, 0.2625], ["Ga", "1c", 0.5, 0.5, 0], ["Ge", "1d", 0.5, 0.5, 0.5]]}}, "notes_on_the_results": {"notes": ["DFT reaches this structure both by itself and after a learned potential has taken the relaxation's first steps. No distortion of lower symmetry was looked for, except any that an order of spins or orbitals brings, so the crystal may be unstable against one."]}, "run_times": {"relaxation_and_ground_state": ["The learned potential PET-OMat, first guess at the structure, which DFT may not use (4 atoms): 7 s on 4 vCPUs (AMD EPYC).", "r²SCAN single point, 24 runs: from 5 s (4 atoms, 648 k-points, light settings) to 17 s (8 atoms, 864 k-points, spin-polarised) on 4 vCPUs (AMD EPYC), summing to 3.8 min.", "r²SCAN relaxation, 4 runs (4 atoms, spin-polarised): from 6 s (294 k-points, 2 steps) to 26 s (810 k-points, 7 steps) on 4 vCPUs (AMD EPYC), summing to 60 s.", "r²SCAN relaxation, 4 runs (spin-polarised): from 8 s (8 atoms, 864 k-points, 5 steps) to 22 s (4 atoms, 4,536 k-points, 6 steps) on 16 vCPUs (AMD EPYC), summing to 56 s.", "r²SCAN single point with band energies (4 atoms, 4,096 k-points, bands at 369 k-points, spin-polarised): 8 s on 16 vCPUs (AMD EPYC).", "Together these used 37 vCPU-minutes."]}}